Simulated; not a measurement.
{"formula": "CaMgF4", "space_group": "C2/c", "property": "dielectric response", "method": {"name": "r²SCAN perturbation theory, at 0 K", "program": "dft", "known_error": "In our tests against measurements, in r²SCAN, electronic permittivities of main-group and closed-shell compounds were typically 4% too high (65 crystals), and static ones under 20 were 4% off (85, mostly measured at room temperature)."}, "notes": ["The indices and the reflectance, at normal incidence, hold well below the gap and above the vibrations, and the polarisability is by Clausius and Mossotti's relation. A single permittivity is a mean over directions, and the single index and the reflectance follow from the mean electronic permittivity. The principal indices are listed lowest first, and the birefringence is their spread.", "Tensors have x along a and y in the plane of a and b, and a Born tensor is that of the atom at its site's listed position, with a row for each direction of the field. An element's sites are numbered in the structure's order.", "The listed frequencies are harmonic, at Γ and transverse, with each degenerate set given once. Stability away from Γ wasn't calculated.", "The remaining notes are on the crystal's structure and ground state.", "The gap of a halide in r²SCAN is typically 25 to 35% too narrow, by our tests."], "caution": "The crystal's structure or ground state is in some doubt; see the notes after the results.", "values": {"static_permittivity": 7.04, "electronic_permittivity": 2.08, "ionic_permittivity": 4.96, "refractive_index": 1.44, "principal_refractive_indices": [1.434, 1.441, 1.452], "birefringence": 0.017, "reflectance_below_the_gap": 0.033, "electronic_polarisability_Å3_per_formula_unit": 4.64, "static_permittivity_tensor": [[7.61, 0, 0.46], [0, 6.64, 0], [0.46, 0, 6.88]], "electronic_permittivity_tensor": [[2.09, 0, 0.02], [0, 2.08, 0], [0.02, 0, 2.07]], "born_charges_e": [{"site": "Ca", "mean": 2.32, "tensor": [[2.32, 0, 0.15], [0, 2.34, 0], [0.15, 0, 2.3]]}, {"site": "Mg", "mean": 2.03, "tensor": [[2.09, 0, -0.08], [0, 1.98, 0], [-0.09, 0, 2.01]]}, {"site": "F1", "mean": -1.09, "tensor": [[-1.18, 0.03, -0.01], [0.04, -1.12, -0.19], [-0.01, -0.2, -0.97]]}, {"site": "F2", "mean": -1.08, "tensor": [[-1.02, -0.02, -0.02], [0, -1.04, 0.06], [-0.02, 0.06, -1.19]]}], "infrared_active_frequencies_cm-1": [126, 164, 170, 198, 237, 243, 271, 310, 323, 335, 393, 400, 423, 450, 454], "permittivity_that_each_adds": [0.85, 0.32, 0.86, 0.29, 0.27, 0.09, 0.33, 0.34, 0.35, 0.47, 0.01, 0.34, 0.02, 0.15, 0.29], "other_optical_frequencies_cm-1": [152, 156, 159, 183, 211, 224, 245, 256, 294, 305, 308, 346, 353, 372, 403, 437, 485, 499], "highest_polar_longitudinal_frequency_cm-1": 584}, "structure": {"cell": {"a": 6.907, "b": 10.84, "c": 5.081, "beta": 129.5}, "sites": [["Ca", "4e", 0, 0.1375, 0.25], ["Mg", "4e", 0, 0.5882, 0.25], ["F", "8f", 0.1494, 0.2907, 0.6493], ["F", "8f", 0.238, 0.4711, 0.2339]], "relaxed_in": "r²SCAN", "starting_structure": "a calculated one from the Alexandria database"}, "ground_state": {"method": "r²SCAN", "program": "dft", "energy_above_hull_meV_per_atom": 36, "magnetic_order": "none"}, "notes_on_the_results": {"notes": ["Of the 4.96 that the ions add to the mean permittivity, 0.86 comes from the vibration at 170 cm⁻¹ (kinetic energy 84% F), 0.85 from that at 126 cm⁻¹ (88% F) and 0.47 from that at 335 cm⁻¹ (72% F and 25% Mg). The polar vibrations' mean frequency, weighted by what each adds and taken over inverse squares, is 197 cm⁻¹.", "The lowest optical vibration's kinetic energy is 88% F, and the highest one's 67% F and 32% Mg.", "The structure's symmetry forbids piezoelectricity.", "The remaining notes are on the crystal's structure and ground state.", "Learned potentials relaxed some other structures of this formula and put them higher, and DFT didn't calculate them, so one may still be lower."]}, "run_times": {"this_property": ["r²SCAN DFPT Γ-point phonons, permittivity and Born charges with their ground state (12 atoms, 75 k-points, further k-points of its own for the field's response): 17 s on 16 vCPUs (AMD EPYC)."]}}